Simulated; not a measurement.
{"formula": "Mn21Ga2C6", "space_group": "C2", "property": "Bader charges", "method": {"name": "r²SCAN, with Bader's analysis of the density", "program": "our DFT code", "known_error": "In our tests on over 100 crystals, our DFT code's and VASP's mean charges of an element differed by 0.01 e in the median, and by about 0.3 e at most, in perchlorates, where our DFT code's match a calculation with all the electrons."}, "notes": ["Sites are numbered by element in the order of the structure's list, and are given only where an element's atoms differ by 0.05 e or more.", "A Bader charge is not an oxidation state: in a salt it's usually smaller, and in an alloy it also counts how the atoms share the space.", "Our own script averages the atoms' charges, and gives any maximum of the density on a bond between two like atoms of a non-metal or metalloid to those atoms.", "Electrons between the atoms, as in an electride, count as an atom's unless the density has a maximum there.", "The remaining notes are on the crystal's structure and ground state.", "A non-collinear magnetic order, of which none was calculated, may be lower.", "r²SCAN can give a metal moments that are too large, or that the real one lacks, and can choose the wrong order.", "r²SCAN's large moments on Mn made several metals' volumes over 5% too large in our tests."], "values": {"mean_charges_e": {"Mn": 0.48, "Ga": -0.23, "C": -1.59}, "charges_of_unlike_sites_e": {"Mn1": 0.36, "Mn2": 0.38, "Mn3": 0.31, "Mn4": 0.44, "Mn5": 0.6, "Mn6": 0.55, "Mn7": 0.58, "Mn8": 0.69, "Mn9": 0.38, "Mn10": 0.37, "Mn11": 0.47, "Mn12": 0.4}, "mean_basin_volumes_Å3": {"Mn": 10.9, "Ga": 15.4, "C": 10.3}}, "structure": {"cell": {"a": 13.086, "b": 7.791, "c": 7.607, "beta": 124.1}, "sites": [["Mn", "2a", 0, 0, 0], ["Mn", "2a", 0, 0.3196, 0], ["Mn", "2a", 0, 0.6578, 0], ["Mn", "4c", 0.002, 0.662, 0.3446], ["Mn", "4c", 0.1141, 0.1656, 0.8447], ["Mn", "4c", 0.1135, 0.9393, 0.6118], ["Mn", "4c", 0.1163, 0.3895, 0.6103], ["Mn", "4c", 0.1199, 0.161, 0.3821], ["Mn", "4c", 0.1662, 0.4861, 0.3268], ["Mn", "4c", 0.1657, 0.8273, 0.3368], ["Mn", "4c", 0.1701, 0.8392, 0.0037], ["Mn", "4c", 0.1719, 0.4957, 0.9974], ["Ga", "4c", 0.2386, 0.6681, 0.7498], ["C", "4c", 0.0015, 0.3815, 0.7273], ["C", "4c", 0.0018, 0.9446, 0.2767], ["C", "4c", 0.2267, 0.163, 0.7204]], "relaxed_in": "r²SCAN", "starting_structure": "a calculated one from the Alexandria database"}, "ground_state": {"method": "r²SCAN", "program": "our DFT code", "energy_above_hull_meV_per_atom": 113, "magnetic_order": "antiferromagnetic"}, "notes_on_the_results": {"notes": ["The remaining notes are on the crystal's structure and ground state.", "The crystal's relaxation began in space group Fm-3m with 29 atoms in the primitive cell, and didn't keep that symmetry."]}, "run_times": {"this_property": ["Our DFT code, r²SCAN single point with Bader charges (58 atoms, 192 k-points, spin-polarised): 1.8 h on 16 vCPUs (Intel Xeon)."]}}